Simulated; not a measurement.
{"formula": "Nb2Cr4Ga3C3", "space_group": "C2/c", "property": "plasma frequency and Fermi velocity", "method": {"name": "r²SCAN", "program": "The DFT code and BoltzTraP2 26.3.1", "known_error": "In our tests on 28 metals, its plasma frequencies missed the measured ones by 13% in the median and were mostly too high, most of all in the magnets Fe and FeSn, at 1.7 and 2.6 times the measured."}, "notes": ["BoltzTraP2 interpolated the bands from 1469 irreducible k-points. The sums over the Fermi surface are at 300 K, without spin–orbit coupling. The plasma frequency is Drude's, unscreened. All electrons are taken to have one mean free path λ, which isn't calculated. Correlations that make electrons heavier are left out.", "These are the figures of the magnetic order that is given, and can change much with that order.", "The remaining notes are on the crystal's structure and ground state.", "r²SCAN puts the magnetic metals Cr, Fe and Co too low in energy beside many of their compounds, so one that has been made can seem unstable, most of all where that element is among its competing phases.", "r²SCAN can give a metal moments that are too large, or that the real one lacks, and can choose the wrong order."], "structure": {"cell": {"a": 8.958, "b": 5.176, "c": 12.957, "beta": 103.64}, "sites": [["Nb", "8f", 0.0474, 0.0827, 0.8955], ["Cr", "8f", 0.1099, 0.4147, 0.0799], ["Cr", "8f", 0.224, 0.417, 0.4201], ["Ga", "4e", 0, 0.4982, 0.25], ["Ga", "8f", 0.2082, 0.1237, 0.25], ["C", "4c", 0.25, 0.25, 0], ["C", "8f", 0.0841, 0.2521, 0.5001]], "relaxed_in": "r²SCAN", "starting_structure": "a calculated one from the Open Quantum Materials Database"}, "values": {"plasma_frequency_eV": 1.91, "rms_fermi_velocity_1e5_m_per_s": 1.64, "resistivity_times_mean_free_path_1e-16_ohm_m2": 23.8, "lowest_plasma_frequency_eV": 1.33, "highest_plasma_frequency_eV": 2.17, "resistivity_times_mean_free_path_along_best_axis_1e-16_ohm_m2": 19.0, "resistivity_times_mean_free_path_along_worst_axis_1e-16_ohm_m2": 44.8}, "ground_state": {"method": "r²SCAN", "program": "dft", "energy_above_hull_meV_per_atom": 14, "magnetic_order": "antiferromagnetic"}, "notes_on_the_results": {"notes": ["The plasma frequency is 2.17 eV at 2° from a, 2.12 along b and 1.33 at 2° from the normal to the ab plane, with a root mean square of 1.91. On their own k-mesh, these sums have 0.63 states per eV and atom at the Fermi level.", "The resistivity times λ is 19.0 × 10⁻¹⁶ Ω m² along a, 19.5 along b and 44.8 normal to the ab plane, with a harmonic mean of 23.8."]}, "run_times": {"this_property": ["r²SCAN single point with band energies, 9 runs (24 atoms, 300 k-points, spin-polarised): from 97 s (bands at 86 k-points) to 5.3 min (bands at 320 k-points) on 16 vCPUs, summing to 30 min.", "BoltzTraP2, band interpolation and Boltzmann transport, 4 runs (24 atoms, 20 bands): from 4 s (86 irreducible k-points) to 13 s (1,469 irreducible k-points) on 4 vCPUs (Intel Xeon), summing to 28 s.", "Together these used 7.9 vCPU-hours."]}}